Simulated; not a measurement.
{"formula": "La2RhIn", "space_group": "Pnma", "property": "optical response and colour of a metal", "method": {"name": "r²SCAN", "program": "dft", "known_error": "In our tests on 21 metals, its reflectance near 633 nm missed the measured one by 4 percentage points in the median, but by 19 to 28 in copper, TiN and AuAl₂, and in an earlier test by 38 in VN."}, "notes": ["The spectrum is that of independent particles, without local fields or spin–orbit coupling. The free electrons' damping isn't calculated, but taken as 0.1 eV. The transitions between bands are smeared by 0.1 eV, and their lifetimes, which would smooth peaks and dips, are left out.", "A reflectance is a flat surface's at normal incidence, and the colour is that of its mirror reflection in daylight. They and ε are means over polarisations. The film is free-standing and has that mean ε, and the sunlight is AM1.5G. The sphere is far smaller than the wavelength, and a value for a range is a mean over photon energy.", "r²SCAN misplaces the f levels of La, so the transitions from or to them are unreliable.", "The lowest plasmon is taken as the first energy at which ε₁ rises through zero with an ε₂ under 2, or under 5 if that zero is sharp. The strongest peak of energy loss can lie far higher. Over 8 eV ε₁ often grazes zero, so the plasmon can be many eV wide, and another zero could have counted. Its energy hasn't been tested against measurement."], "structure": {"cell": {"a": 7.7, "b": 7.647, "c": 7.739}, "sites": [["La", "8d", 0.1721, -0.0017, 0.1762], ["Rh", "4c", 0.13, 0.25, 0.867], ["In", "4c", 0.4962, 0.25, 0.9926]], "relaxed_in": "r²SCAN", "starting_structure": "a guess, made by putting other elements into another crystal's structure, and relaxing or resizing it with learned potentials"}, "values": {"unscreened_plasma_energy_of_free_electrons_eV": 2.7, "least_unscreened_plasma_energy_over_polarisations_eV": 2.48, "polarisation_of_plasmon_and_onset": "along b", "lowest_plasmon_eV": 11.09, "interband_onset_eV": null, "reflectance_percent": {"450 nm": 47, "550 nm": 48, "633 nm": 48, "650 nm": 48}, "permittivity_at_633_nm": {"ε1": 1.9, "ε2": 16}, "interband_ε2": {"0.5 eV": 69, "0.75 eV": 46, "1 eV": 31, "1.25 eV": 21, "1.5 eV": 18, "2 eV": 16, "3 eV": 13, "5 eV": 8.3}, "colour_CIELAB": {"L*": 75, "a*": -1, "b*": 1, "C*": 1}, "sunlight_absorbed_by_an_opaque_piece_percent": 45, "daylight_through_a_10_nm_film_percent": 28, "width_of_hyperbolic_range_eV": 0.0, "absorption_of_a_small_sphere_in_water_um2_per_um3": {"400 to 700 nm": 17, "700 to 1350 nm": 7.1}, "mean_interband_ε2_from_800_to_2500_nm": 34}, "ground_state": {"method": "r²SCAN", "program": "dft", "energy_above_hull_meV_per_atom": 5, "magnetic_order": "none"}, "notes_on_the_results": {"notes": ["The free electrons' plasma energy is 2.70 eV (2.6 along a, 3.0 along b and 2.5 along c). The plasmon is given for light polarised along b, where the crystal conducts best. That polarisation's ε₁ first rises through zero at 1.74 eV, but with an ε₂ of 16 that is too damped to count as a plasmon. The lowest zero that is sharp, or has little loss, is the plasmon at 11.09 eV.", "For light polarised along b, the ε₂ of the transitions between bands is already over 1 at 0.3 eV, the lowest energy that is looked at, so no onset is given. A clear window, in which it stays under 1 just above the plasmon, is looked for only where the plasmon lies under 5 eV.", "At 633 nm, depending on the polarisation, it reflects 48% along a, 51% along b and 46% along c, a contrast of 4 points by the unrounded values.", "The absorption of a small sphere of it in water has no strong, clear peak between 0.5 and 5 eV, but rises to 64 μm² per μm³ by 5 eV. The sphere's plasmon needs ε₁ near −3.5 and a small ε₂.", "From 2.48 eV to 3.75 eV, ε₁ is negative for one polarisation and positive for another, and that is the widest of several such stretches. But to count as hyperbolic it has to be larger in size than ε₂ in both, and no such range is 0.05 eV wide. Within that stretch it comes nearest at 3.08 eV, where ε is −1.7 + 13i along a, 1.7 + 13i along b and −1.6 + 13i along c."]}, "run_times": {"this_property": ["r²SCAN single point with independent-particle optics (16 atoms, 128 k-points, 346 bands, k·p interpolation between the k-points): 6.8 min on 4 vCPUs (AMD EPYC)."]}}